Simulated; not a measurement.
{"formula": "Hf3Zr4P8", "space_group": "C2/m", "property": "optical response and colour of a metal", "method": {"name": "r²SCAN", "program": "dft", "known_error": "In our tests on 21 metals, its reflectance near 633 nm missed the measured one by 4 percentage points in the median, but by 19 to 28 in copper, TiN and AuAl₂, and in an earlier test by 38 in VN."}, "notes": ["The spectrum is that of independent particles, without local fields or spin–orbit coupling. The free electrons' damping isn't calculated, but taken as 0.1 eV. The transitions between bands are smeared by 0.1 eV, and their lifetimes, which would smooth peaks and dips, are left out.", "A reflectance is a flat surface's at normal incidence, and the colour is that of its mirror reflection in daylight. They and ε are means over polarisations. The film is free-standing and has that mean ε, and the sunlight is AM1.5G. The sphere is far smaller than the wavelength, and a value for a range is a mean over photon energy. The dip is the lowest clear local minimum from 390 to 750 nm, and its place is only rough.", "The lowest plasmon is taken as the first energy at which ε₁ rises through zero with an ε₂ under 2, or under 5 if that zero is sharp. The strongest peak of energy loss can lie far higher. Over 8 eV ε₁ often grazes zero, so the plasmon can be many eV wide, and another zero could have counted. Its energy hasn't been tested against measurement."], "values": {"unscreened_plasma_energy_of_free_electrons_eV": 4.89, "polarisation_of_plasmon_and_onset": "none, as they are those of the mean ε", "lowest_plasmon_eV": 19.02, "interband_onset_eV": null, "reflectance_percent": {"450 nm": 35, "550 nm": 39, "633 nm": 44, "650 nm": 44}, "permittivity_at_633_nm": {"ε1": 1.2, "ε2": 12}, "dip_in_reflectance": {"wavelength_nm": 510, "reflectance_percent": 34}, "interband_ε2": {"0.5 eV": 19, "0.75 eV": 14, "1 eV": 10, "1.25 eV": 11, "1.5 eV": 12, "2 eV": 12, "3 eV": 9.3, "5 eV": 11}, "colour_CIELAB": {"L*": 69, "a*": 5, "b*": 6, "C*": 8}, "sunlight_absorbed_by_an_opaque_piece_percent": 49, "daylight_through_a_10_nm_film_percent": 41, "width_of_hyperbolic_range_eV": 0.0, "absorption_of_a_small_sphere_in_water_um2_per_um3": {"400 to 700 nm": 17, "700 to 1350 nm": 9.8}, "mean_interband_ε2_from_800_to_2500_nm": 13}, "structure": {"cell": {"a": 10.474, "b": 10.502, "c": 7.406, "beta": 134.97}, "sites": [["Hf", "2a", 0, 0, 0], ["Hf", "4f", 0.25, 0.25, 0.5], ["Zr", "2b", 0, 0.5, 0], ["Zr", "2c", 0, 0, 0.5], ["Zr", "4e", 0.25, 0.25, 0], ["P", "4g", 0, 0.2487, 0], ["P", "4h", 0, 0.2547, 0.5], ["P", "4i", 0.2533, 0, 0.0094], ["P", "4i", 0.2536, 0, 0.4972]], "relaxed_in": "r²SCAN", "starting_structure": "a calculated one from the Alexandria database"}, "ground_state": {"method": "r²SCAN", "program": "dft", "energy_above_hull_meV_per_atom": 49, "magnetic_order": "none"}, "notes_on_the_results": {"notes": ["The mean ε₁ first rises through zero at 1.43 eV, but with an ε₂ of 13 that is too damped to count as a plasmon. The lowest zero that is sharp, or has little loss, is the plasmon at 19.02 eV.", "Up to 8 eV, the mean ε₂ of the transitions between bands has local peaks of 13 at 1.7 eV and 12 at 3.6 eV. It is already over 1 at 0.3 eV, the lowest energy that is looked at, so no onset is given. A clear window, in which it stays under 1 just above the plasmon, is looked for only where the plasmon lies under 5 eV.", "Between 0.5 and 5 eV, a small sphere of it in water absorbs with its most prominent peak at 2.28 eV, where its cross-section for each volume is 20 μm² per μm³ and ε is 1.5 + 9.2i. By 5 eV that cross-section has risen further, to 43. The sphere's plasmon needs ε₁ near −3.5 and a small ε₂.", "From 5.44 eV to 5.49 eV, ε₁ is negative for one polarisation and positive for another. But to count as hyperbolic it has to be larger in size than ε₂ in both, and no such range is 0.05 eV wide. Within that stretch it comes nearest at 5.48 eV, where ε is −0.03 + 10i at 13° from a and 0.29 + 9.9i along b."]}, "run_times": {"this_property": ["r²SCAN single point with independent-particle optics (15 atoms, 192 k-points, 96-point k-mesh for the optics, 205 bands, k·p interpolation between the k-points): 41 s on 16 vCPUs (AMD EPYC)."]}}